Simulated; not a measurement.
{"formula": "AuIn5Te8", "space_group": "P-42m", "property": "band gap under pressure", "method": {"name": "r²SCAN+rVV10, from cells of slightly less and more volume with the shape and atoms relaxed, at 0 K", "program": "dft", "known_error": "In our tests of r²SCAN on nine mostly stiff crystals without moments, the gap's dE/d ln V was on average 1.0 eV from the measured one and its dE/dP 7 meV per GPa, though a soft crystal's error per GPa can be many times that."}, "notes": ["The slopes leave out spin–orbit coupling, which can change them.", "The remaining notes are on the crystal's structure and ground state.", "Without spin–orbit coupling, a narrow gap in r²SCAN+rVV10 of a compound of Sb, Te, Hg or Tl can be too wide as well as too narrow.", "With spin–orbit coupling a gap in r²SCAN+rVV10 is usually too narrow, so it needn't be nearer the real one than the gap without."], "values": {"gap_slope_with_pressure_meV_per_GPa": 42.6, "gap_slope_with_log_volume_eV": -1.3, "least_direct_gap_slope_with_log_volume_eV": -1.3, "hydrostatic_bulk_modulus_GPa": 30.6}, "structure": {"cell": {"a": 6.218, "c": 12.54}, "sites": [["Au", "1a", 0, 0, 0], ["In", "1b", 0.5, 0.5, 0.5], ["In", "4m", 0, 0.5, 0.2425], ["Te", "4n", 0.2228, 0.2228, 0.387], ["Te", "4n", 0.271, 0.271, 0.8918]], "relaxed_in": "r²SCAN+rVV10", "starting_structure": "a guess, made by putting other elements into another crystal's structure, and relaxing or resizing it with learned potentials"}, "ground_state": {"method": "r²SCAN+rVV10", "program": "dft", "energy_above_hull_meV_per_atom": 4, "band_gap_eV": 0.59, "band_gap_with_spin_orbit_eV": 0.41, "magnetic_order": "none"}, "notes_on_the_results": {"notes": ["With 2% less and more volume (steps of 0.02 in ln V), and the shape and atoms relaxed, the pressure changes by +0.64 and −0.58 GPa, which is a bulk modulus of 30.6 GPa. Each 1% of volume changes a by 0.32% and c by 0.36%.", "The r²SCAN+rVV10 gap changes by +25 meV when squeezed and by −27 meV when stretched, so dE/d ln V is −1.30 eV and dE/dP is 42.6 meV per GPa.", "The gap stays direct, so the least direct gap has nearly the same slope."]}, "run_times": {"this_property": ["r²SCAN+rVV10 relaxation in a fixed cell, 5 runs (14 atoms, 72 k-points): from 10 s (1 step) to 31 s (4 steps) on 16 vCPUs (AMD EPYC), summing to 1.7 min.", "r²SCAN+rVV10 single point with band energies, 3 runs (14 atoms, 72 k-points, bands at 46 k-points): 15 s each on 16 vCPUs (AMD EPYC), summing to 45 s.", "Together these used 39 vCPU-minutes."]}}